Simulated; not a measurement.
{"formula": "TiPtSn", "space_group": "F-43m", "property": "spin–orbit splittings at the band edges", "method": {"name": "r²SCAN with spin–orbit coupling", "program": "dft", "known_error": "In our tests on 11 semiconductors with no atom heavier than tellurium, r²SCAN's split-off energies were typically 5% under the measured ones (in Carrier and Wei, arXiv:cond-mat/0403409), while its gaps are usually too narrow, and its spin splittings have had only one test against measurement (Sakano et al., arXiv:1205.3005)."}, "notes": ["The bands, and so the gap, were made self-consistent with spin–orbit coupling, with no atom moved.", "The remaining notes are on the crystal's structure and ground state.", "In an intermetallic compound, boride, carbide or silicide of a transition metal, the gap in r²SCAN can be too wide as well as too narrow.", "With spin–orbit coupling a gap in r²SCAN is usually too narrow, so it needn't be nearer the real one than the gap without."], "values": {"r²SCAN_gap_without_the_coupling_eV": 0.98, "r²SCAN_gap_with_the_coupling_eV": 0.87, "valence_top_at": "Γ", "conduction_bottom_at": "X", "valence_split_off_energy_eV": 0.45, "valence_spin_splitting_meV": 0, "conduction_spin_splitting_meV": 0, "conduction_spin_splitting_coefficient_α_eV_Å": "under 0.05"}, "structure": {"cell": {"a": 6.188}, "sites": [["Ti", "4a", 0, 0, 0], ["Pt", "4c", 0.25, 0.25, 0.25], ["Sn", "4b", 0.5, 0.5, 0.5]], "relaxed_in": "r²SCAN", "starting_structure": "a measured one from the Crystallography Open Database"}, "ground_state": {"method": "r²SCAN", "program": "dft", "energy_above_hull_meV_per_atom": 0, "magnetic_order": "none"}, "notes_on_the_results": {"notes": ["Without the coupling, the valence edge at Γ is a threefold level. With it, the edge there is fourfold, counting spins, and a twofold level lies 450 meV lower, which is the split-off energy.", "Without the coupling, the conduction edge isn't a threefold level that lies clear of the other bands, so it gets no split-off energy.", "Spins at the valence edge: the band's two branches lie within 1 meV of each other. At Γ the level is fourfold, or nearly, so no one Rashba coefficient describes it.", "Spins at the conduction edge: the band's two branches lie within 1 meV of each other. Near X they have no splitting that is linear in k, or one with a coefficient under 0.05 eV Å."]}, "run_times": {"this_property": ["r²SCAN+SOC single point with band energies (3 atoms, 6×6×6 k-mesh, with a search for the band edges): 18 s on 4 vCPUs (AMD EPYC)."]}}